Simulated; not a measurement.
{"formula": "Ti4Ir3Zn", "space_group": "Fmmm", "property": "optical response and colour of a metal", "method": {"name": "r²SCAN", "program": "dft", "known_error": "In our tests on 21 metals, its reflectance near 633 nm missed the measured one by 4 percentage points in the median, but by 19 to 28 in copper, TiN and AuAl₂, and in an earlier test by 38 in VN."}, "notes": ["The spectrum is that of independent particles, without local fields or spin–orbit coupling. The free electrons' damping isn't calculated, but taken as 0.1 eV. The transitions between bands are smeared by 0.1 eV, and their lifetimes, which would smooth peaks and dips, are left out.", "A reflectance is a flat surface's at normal incidence, and the colour is that of its mirror reflection in daylight. They and ε are means over polarisations. The film is free-standing and has that mean ε, and the sunlight is AM1.5G. The sphere is far smaller than the wavelength, and a value for a range is a mean over photon energy. The dip is the lowest clear local minimum from 390 to 750 nm, and its place is only rough.", "The lowest plasmon is taken as the first energy at which ε₁ rises through zero with an ε₂ under 2, or under 5 if that zero is sharp. The strongest peak of energy loss can lie far higher. Over 8 eV ε₁ often grazes zero, so the plasmon can be many eV wide, and another zero could have counted. Its energy hasn't been tested against measurement."], "structure": {"cell": {"a": 5.899, "b": 6.953, "c": 11.623}, "sites": [["Ti", "16j", 0.25, 0.25, 0.1262], ["Ir", "4a", 0, 0, 0], ["Ir", "8i", 0, 0, 0.2549], ["Zn", "4b", 0, 0, 0.5]], "relaxed_in": "r²SCAN", "starting_structure": "a calculated one from the Alexandria database"}, "values": {"unscreened_plasma_energy_of_free_electrons_eV": 3.65, "least_unscreened_plasma_energy_over_polarisations_eV": 3.28, "polarisation_of_plasmon_and_onset": "along b", "lowest_plasmon_eV": 13.79, "interband_onset_eV": null, "reflectance_percent": {"450 nm": 47, "550 nm": 53, "633 nm": 56, "650 nm": 56}, "permittivity_at_633_nm": {"ε1": 3.4, "ε2": 23}, "dip_in_reflectance": {"wavelength_nm": 450, "reflectance_percent": 47}, "interband_ε2": {"0.5 eV": 74, "0.75 eV": 43, "1 eV": 41, "1.25 eV": 37, "1.5 eV": 30, "2 eV": 24, "3 eV": 18, "5 eV": 12}, "colour_CIELAB": {"L*": 78, "a*": 2, "b*": 5, "C*": 6}, "sunlight_absorbed_by_an_opaque_piece_percent": 42, "daylight_through_a_10_nm_film_percent": 21, "width_of_hyperbolic_range_eV": 0.0, "absorption_of_a_small_sphere_in_water_um2_per_um3": {"400 to 700 nm": 12, "700 to 1350 nm": 4.2}, "mean_interband_ε2_from_800_to_2500_nm": 43}, "ground_state": {"method": "r²SCAN", "program": "dft", "energy_above_hull_meV_per_atom": 37, "magnetic_order": "none"}, "notes_on_the_results": {"notes": ["The free electrons' plasma energy is 3.65 eV (3.8 along a, 3.9 along b and 3.3 along c). The plasmon is given for light polarised along b, where the crystal conducts best. That polarisation's ε₁ first rises through zero at 0.82 eV, but with an ε₂ of 46 that is too damped to count as a plasmon. The lowest zero that is sharp, or has little loss, is the plasmon at 13.79 eV.", "For light polarised along b, the ε₂ of the transitions between bands is already over 1 at 0.3 eV, the lowest energy that is looked at, so no onset is given. A clear window, in which it stays under 1 just above the plasmon, is looked for only where the plasmon lies under 5 eV.", "At 633 nm, by axis, ε is 11 + 29i along a, −4.2 + 17i along b and 3.2 + 25i along c.", "The absorption of a small sphere of it in water has no strong, clear peak between 0.5 and 5 eV, but rises to 42 μm² per μm³ by 5 eV. The sphere's plasmon needs ε₁ near −3.5 and a small ε₂.", "From 0.73 eV to 2.36 eV, ε₁ is negative for one polarisation and positive for another, and that is the widest of several such stretches. But to count as hyperbolic it has to be larger in size than ε₂ in both, and no such range is 0.05 eV wide. Within that stretch it comes nearest at 1.81 eV, where ε is 11 + 25i along a, −8.2 + 18i along b and 4.5 + 26i along c."]}, "run_times": {"this_property": ["r²SCAN single point with independent-particle optics (8 atoms, 512 k-points, 130 bands, k·p interpolation between the k-points): 2.3 min on 4 vCPUs (AMD EPYC)."]}}